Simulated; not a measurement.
{"formula": "K4CuNi3F12", "space_group": "Im-3m", "property": "band gap", "method": {"name": "HSE06, without phonons or spin–orbit coupling", "program": "dft", "known_error": "In our tests on 44 magnetic insulators of 3d metals, HSE06 missed the measured gap, mostly an edge of absorption, by 0.7 eV on average, and was usually too wide."}, "notes": ["Whether the gap is direct is left open, since the calculated cell is nearly 4 copies of a smaller one, whose bands it folds together.", "Excitations within a partly filled d shell can absorb light far below this gap.", "The remaining notes are on the crystal's structure and ground state.", "r²SCAN+U can choose the wrong magnetic order, or give one to a crystal that really has none."], "caution": "The crystal's structure or ground state is in some doubt; see the notes after the results.", "structure": {"cell": {"a": 8.032}, "sites": [["K", "8c", 0.25, 0.25, 0.25], ["Cu", "2a", 0, 0, 0], ["Ni", "6b", 0, 0.5, 0.5], ["F", "12d", 0.25, 0, 0.5], ["F", "12e", 0.2508, 0, 0]], "relaxed_in": "r²SCAN+U (U = 2.4 eV on Ni)", "starting_structure": "a calculated one from the Alexandria database"}, "values": {"band_gap_eV": 4.15, "gap_type": null, "least_direct_gap_eV": null, "sizes_of_the_largest_moments_within_atomic_spheres_μB": {"Ni": 1.75, "Cu": 0.83}}, "ground_state": {"method": "r²SCAN+U", "program": "dft", "energy_above_hull_meV_per_atom": 13, "band_gap_eV": 0.95, "magnetic_order": "ferrimagnetic"}, "notes_on_the_results": {"notes": ["The remaining notes are on the crystal's structure and ground state.", "In its magnetic order, a distortion strains the crystal by up to 2.0% and shifts atoms by up to 0.08 Å, which is averaged out in the structure that is given."]}, "run_times": {"this_property": ["HSE06 single point with band energies (20 atoms, 3×3×3 k-mesh, bands at 5 k-points, spin-polarised): 86 s on 16 vCPUs (Intel Xeon)."]}}